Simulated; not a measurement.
{"formula": "V(CO3)2", "space_group": "I-42d", "property": "band gap", "method": {"name": "HSE06, without phonons or spin–orbit coupling", "program": "dft", "known_error": "In our tests on seven magnetic oxides of Ti or V, HSE06's gap was 0.9 to 2.2 eV wider than the measured one."}, "notes": ["HSE06 can hold up moments and open a false gap in a compound that is really a metal, as many with one d electron or a mixed valence are.", "Coordinates of k are in the reciprocal axes of the conventional cell.", "The remaining notes are on the crystal's structure and ground state.", "r²SCAN+U can choose the wrong magnetic order, or give one to a crystal that really has none.", "A U can give moments to a compound with one d electron that really has none, as it does the metal SrVO₃, and VO₂, whose ions really pair."], "caution": "The crystal's structure or ground state is in some doubt; see the notes after the results.", "values": {"band_gap_eV": 2.34, "gap_type": "direct", "valence_top_at": "Γ", "conduction_bottom_at": "Γ", "least_direct_gap_eV": 2.34, "sizes_of_the_largest_moments_within_atomic_spheres_μB": {"V": 0.8}}, "structure": {"cell": {"a": 9.779, "c": 8.969}, "sites": [["V", "8d", 0.2134, 0.25, 0.125], ["C", "16e", 0.0507, 0.202, 0.8488], ["O", "16e", 0.0673, 0.7009, 0.462], ["O", "16e", 0.0648, 0.2043, 0.9895], ["O", "16e", 0.1554, 0.1961, 0.7626]], "relaxed_in": "r²SCAN+U (U = 1 eV on V)", "starting_structure": "a calculated one from the Alexandria database"}, "ground_state": {"method": "r²SCAN+U", "program": "dft", "energy_above_hull_meV_per_atom": 73, "band_gap_eV": 0.91, "magnetic_order": "antiferromagnetic"}, "notes_on_the_results": {"notes": ["The valence bands are as high at the zone-boundary point k = (0.5, 0, 0.5), to within 0.01 eV.", "The remaining notes are on the crystal's structure and ground state.", "Another structure of this formula, one from the Materials Project in space group P2_1/c, lies 20 meV per atom below the crystal."]}, "run_times": {"this_property": ["HSE06 single point with band energies (36 atoms, 3×3×3 k-mesh, bands at 5 k-points, spin-polarised): 5.8 min on 16 vCPUs (Intel Xeon)."]}}